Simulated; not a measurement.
{"material": "amorphous C₅₄H₄₆ at 1.783 g/cm³", "nominal_atomic_percent": {"C": 54.0, "H": 46.0}, "how_its_cells_were_made": "Learned potentials (NEPs) cooled 6 melts of about 148 atoms (starting temperature 4000 K) at 8.8 to 35 K/ps, at the stated density. Of several coolings of each, the amorphous one of lowest energy was annealed by the learned potential PET-MAD. The amorphous ones were 6 from NEP89. VASP, in r²SCAN+rVV10 without spin, then relaxed each glass's atoms at 0 K. Springs hindered gas molecules from forming while it was hot. The density is an input. So fast a quench leaves far more dangling bonds than a real film has, and the composition may really crystallise or unmix.", "remarks": ["Some of these results are doubtful; see the notes after them."], "cell": "Number 5 of 6. One cell's values scatter about the glass's.", "atoms_in_the_cell": {"C": 80, "H": 68}, "structure": {"method": "A learned potential's quench, last relaxed in r²SCAN+rVV10 by our DFT code.", "cubic_cell_side_angstrom": 9.86, "positions_angstrom": {"C": [[3.02, 1.12, 5.57], [7.44, 5.81, 9.74], [0.3, 1.8, 6.17], [6.52, 1.49, 3.59], [8.06, 7.69, 6.0], [4.87, 2.42, 8.21], [7.35, 9.59, 8.02], [2.36, 8.55, 4.0], [0.79, 8.96, 0.12], [4.6, 7.6, 4.54], [4.39, 8.77, 2.45], [7.84, 5.14, 1.17], [3.57, 2.96, 2.08], [1.26, 3.98, 6.51], [1.86, 6.88, 9.37], [1.86, 0.99, 4.58], [7.95, 1.75, 3.9], [5.96, 5.93, 5.28], [4.24, 3.97, 4.37], [0.18, 1.38, 0.54], [6.91, 8.2, 5.43], [4.0, 6.36, 4.3], [2.93, 6.28, 3.39], [2.42, 5.3, 1.26], [1.14, 8.0, 9.04], [0.2, 0.29, 9.56], [6.11, 5.91, 9.63], [0.48, 9.13, 5.74], [9.85, 0.39, 8.11], [0.66, 1.31, 1.83], [9.09, 8.7, 6.44], [5.43, 5.35, 0.97], [9.79, 4.69, 3.86], [5.85, 7.35, 5.12], [9.47, 3.64, 4.65], [4.78, 5.32, 4.72], [2.99, 3.02, 0.78], [1.19, 8.82, 1.44], [0.5, 3.12, 5.67], [6.51, 4.7, 1.84], [3.08, 1.77, 9.82], [1.77, 5.23, 6.1], [3.54, 3.99, 2.99], [8.01, 6.35, 6.47], [6.99, 5.47, 6.08], [2.02, 4.57, 8.82], [1.36, 3.7, 7.92], [1.54, 8.12, 5.32], [1.84, 9.82, 3.54], [4.12, 0.0, 8.54], [1.73, 7.58, 1.81], [2.22, 7.4, 3.09], [8.16, 2.55, 9.33], [8.93, 5.79, 3.39], [8.92, 5.91, 7.55], [2.9, 5.15, 2.57], [8.05, 3.1, 4.63], [0.68, 0.6, 5.46], [3.98, 8.75, 3.93], [1.2, 0.1, 2.32], [5.29, 6.51, 8.55], [7.41, 9.04, 1.2], [6.81, 4.14, 6.69], [9.65, 2.65, 9.72], [6.48, 3.15, 1.77], [7.31, 2.9, 5.94], [8.89, 5.97, 1.89], [2.11, 5.89, 8.37], [2.11, 6.21, 6.98], [2.42, 4.23, 0.33], [0.51, 2.73, 8.41], [4.4, 1.36, 9.17], [2.0, 6.58, 0.86], [8.74, 9.46, 7.51], [4.4, 1.8, 2.44], [2.43, 7.6, 6.48], [7.57, 8.6, 2.63], [5.82, 2.18, 2.69], [0.19, 1.71, 7.54], [8.52, 6.43, 8.93]], "H": [[9.37, 6.7, 3.82], [5.73, 4.04, 6.8], [7.92, 2.28, 6.58], [3.64, 9.22, 1.82], [5.98, 0.78, 4.2], [7.67, 3.51, 9.28], [7.19, 7.59, 2.79], [7.52, 2.85, 1.78], [0.76, 8.08, 8.05], [7.93, 5.74, 3.81], [5.0, 3.2, 4.39], [5.2, 1.23, 0.05], [9.42, 6.37, 9.53], [4.59, 7.77, 2.09], [9.86, 5.66, 1.5], [0.98, 7.25, 4.98], [4.74, 5.73, 8.01], [4.67, 4.64, 0.68], [6.83, 8.63, 8.08], [4.11, 2.67, 7.46], [4.91, 6.15, 1.49], [4.08, 9.1, 9.31], [6.1, 2.93, 0.77], [0.01, 3.51, 0.49], [0.98, 4.86, 3.67], [3.95, 1.51, 5.15], [5.87, 7.06, 7.82], [6.77, 0.35, 7.33], [8.8, 7.02, 1.64], [3.23, 0.18, 6.06], [4.85, 9.56, 7.79], [2.71, 1.82, 6.34], [3.99, 1.3, 3.31], [8.37, 4.22, 0.96], [5.31, 9.34, 2.36], [9.05, 4.84, 7.56], [7.48, 0.27, 1.15], [6.42, 5.05, 2.87], [1.79, 5.46, 5.05], [3.48, 3.68, 5.12], [8.35, 0.95, 4.54], [3.47, 7.57, 6.12], [2.38, 1.82, 8.99], [8.61, 8.63, 2.95], [0.89, 9.77, 7.7], [6.45, 8.74, 0.78], [6.83, 9.26, 5.27], [2.75, 0.93, 0.57], [8.32, 7.49, 8.82], [5.11, 3.35, 8.74], [7.02, 9.25, 3.29], [0.03, 6.34, 7.36], [2.47, 8.3, 7.3], [4.53, 7.16, 8.98], [4.38, 1.08, 1.64], [7.63, 1.91, 0.15], [5.77, 2.1, 7.69], [7.31, 0.2, 8.99], [8.07, 2.1, 8.35], [8.55, 1.75, 2.99], [0.72, 2.22, 2.43], [1.65, 1.97, 4.15], [7.2, 4.16, 7.7], [3.14, 0.03, 8.07], [4.29, 9.67, 4.4], [7.48, 3.81, 4.02], [8.17, 8.64, 0.55], [6.43, 2.29, 5.7]]}}, "density": {"method": "It's an input.", "g_per_cm3": 1.78}, "pressure": {"method": "The static pressure at that density, in r²SCAN+rVV10 by our DFT code.", "known_error": "It was within 1.5 GPa of VASP's in 19 films. It depends on the quench, and isn't a prediction of a deposited film's stress.", "gpa": 9.1}, "thermal_conductivity": {"method": "Calculated by the harmonic theory of Allen and Feldman, in r²SCAN+rVV10 without spin, by our plane-wave PAW DFT code. That relaxed the cell's atoms again at its volume, to 0.003 eV/Å, and found its force constants by perturbation theory, at 500 eV and the k-point (¼, ¼, ¼). They were interpolated to 4×4×4 wavevectors. The long-ranged forces of the Born charges are left out in this cell, where the filled and empty levels at that k-point, which may be a defect's, lie within 0.5 eV, and the levels there are smeared by 0.05 eV. A mode's diffusivity sums its couplings to the others by the heat flux, and we gave that sum's delta function a Gaussian's standard deviation of 2.5 meV, which is four spacings of the lower half of the modes. The modes have Bose–Einstein statistics, and the structure is frozen at every temperature. Anharmonicity, the long free paths of sound waves, any electrons' heat and a film's interfaces are left out.", "known_error": "It failed its check, and can read far too low. For 17 films of silicon nitride, silicon and carbon at room temperature, it gave a median 0.7 of the measured value, and 0.4 to 1.0 for eight in ten. It told them apart no better than one constant does. Hydrogenated silicon came out at a third of the measured value, and a bulk diamond-like carbon at under a tenth. Three carbon films read 0.8 to 1.5 at room temperature, and 0.4 to 0.9 at 100 K.", "at_300_k_w_per_m_k": 0.984, "along_x_y_and_z_at_300_k_w_per_m_k": [0.748, 1.07, 1.13], "by_temperature_w_per_m_k": {"100 K": 0.351, "150 K": 0.548, "200 K": 0.719, "250 K": 0.863, "300 K": 0.984, "400 K": 1.17, "500 K": 1.3, "600 K": 1.39}}, "notes_on_the_results": {"remarks": ["The cells together hold free molecules, which a real film might lose: 1 C2H6."]}, "run_times": ["r²SCAN+rVV10 relaxation, perturbation theory and Allen–Feldman sums in our DFT code (148 atoms): 616 s on 16 vCPUs (AMD EPYC)."]}